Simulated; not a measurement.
{"title": "Selective deposition: binding and first reactions of W(CO)₆ [hexacarbonyltungsten] on bare TiN(100)", "notation": "A star marks what is bound to the surface. CO is carbonyl.", "series": [{"series": "Selective deposition: W(CO)₆ [hexacarbonyltungsten] on each surface", "what_changes": "the surface"}, {"series": "Selective deposition: each precursor on bare TiN(100)", "what_changes": "the precursor"}], "method": {"slab": "The slab was cut from the bulk crystal, with 4 atomic layers. The lowest 2 are held at the bulk's places. For this record DFT relaxed all but the 52 held atoms of the slab's 104 (Ti₅₂N₅₂), in a periodic cell of 10.77 by 10.77 Å at 90° (1.16 nm²) that is 27.5 Å high.", "dft": "Plane-wave PAW DFT, with a cutoff of 540 eV (around which the plane waves fade out), a 3×3 mesh of k-points centred on Γ, Gaussian smearing of 0.2 eV and a dipole correction. Each gas is one molecule in a box, at the same cutoff. Structures were converged on r²SCAN+rVV10's own forces, to 0.03 eV/Å unless a doubt says otherwise, by our optimiser, in which a learned potential only chooses the next point. Each energy is then a single point with a search for lower electronic states, magnetic ones included. The values in optB88-vdW, rev-vdW-DF2 and RPBE are such single points on r²SCAN+rVV10's structures, and not those methods' own minima or saddles. RPBE has no dispersion term, so can put a state that dispersion binds, as it does a large adsorbed molecule, far too high.", "search_for_poses": "Poses of the whole molecule were proposed by the learned potential PET-MAD-S 1.6.0 and another learned potential, from 240 starts and by brief heating. DFT relaxed 6 of the lowest. The bound state is the lowest that stayed whole, of those and of the reactions' own starts, and a lower one may exist.", "search_for_reactions": "The sorts of reaction were chosen by rule, from the molecule's groups and the face's sites. Each was searched with the potential PET-MAD (PET-MAD-S 1.6, learned from r²SCAN without spin), with D3(BJ) added, from many docked starts at a few sites of each kind and from the lowest poses, by climbing from half-made bonds and by driving them. DFT followed the likeliest paths of the likeliest sorts, going by their tops and by how firmly their products are held. A product is its own path's, and a lower one may lie at another site. A saddle has a negative curvature in DFT, and was followed down on both sides. No barrier was searched for between the gas, the bound state and a path's own start. A lower path, or another reaction altogether, may exist.", "warnings": "The optimiser's points go through the program's interface for dynamics, which can warn of a trajectory's energy whenever the search jumps to an unrelated structure. A real change of electronic state at a given structure shows against its single point, and is then listed as a doubt.", "states": "All of these are r²SCAN+rVV10's, unless a key names another method. An atom's number is its place in the cell, and a bonded neighbour is any atom within about 1.3 times the sum of the covalent radii, which at a saddle can be a mere contact. Energies count from the surface before the step, with any arriving gas far away. An imaginary wavenumber is from DFT's curvature along a direction that the optimiser's model gave, so its size is a lower limit. Where a molecule has no bound empty level, its LUMO is a state of its box. A d band's centre is taken from 10 eV below the Fermi level to 5 eV above. The dipole is the whole cell's, and is positive where its positive end is on top. Lists of vibrations hold the other atoms still, and so can give a smaller imaginary one. Positions are those of the molecule and the atoms that hold it, with the vacuum along +z."}, "known_errors": ["This method's transition states missed our check against measurements: r²SCAN+rVV10 put 18 of 19, mostly of small molecules on silicon and metals, lower against the gas than experiments do, and was off by 0.38 eV on average (76% of their mean size, or 3.7 decades in a rate at 250 °C), and rev-vdW-DF2 by 0.30 eV (59%). A second check judged r²SCAN+rVV10's mean errors by pass marks that we fixed beforehand. Its measurements are mostly of small molecules, and its desorptions mostly of weakly bound ones, near 200 K. The 55 free-energy barriers to desorption from metals were 22% off, mostly too high, which passes, but is no better than guessing one value for all (rev-vdW-DF2 was 30% off, mostly too low, and misses). Without Au and Ag r²SCAN+rVV10's error is 32%, which would miss. The 31 on bare oxides and graphite were 18% off, which passes (rev-vdW-DF2 was 29% off, and misses). The 20 prefactors of desorption were 1.5 decades off, mostly too high, which only just passes, but is no better than guessing one value for all. The 16 free-energy barriers to a first reaction on metals were 26% off, mostly too low, which misses (rev-vdW-DF2 was 26% off, mostly too low, and misses). The 14 free-energy barriers to a layer's decomposition on metals were 51% off, mostly too high, which misses, and is no better than guessing one value for all (rev-vdW-DF2 was 50% off, and misses). The worst was four times too high, in a perfect layer that left its fragments no free site, and 3 more layers gave no value. The 10 chances that a precursor reacts at a collision were 4.2 decades off, too high in 8, which misses, and is no better than guessing one value for all (rev-vdW-DF2 was 4.0 decades off, too high in 8, and misses). About half of those references are our estimates from the dose that saturates a face, whereas the calculation is for its best site. The 12 chances that H₂ or CH₄ reacts at a collision with a metal were 1.6 decades off, too high in 12, which passes (rev-vdW-DF2 was 1.0 decades off, too high in 10, and passes). The 43 full layers' densities were 27% off, which misses. On metals the outcome was right for 42 of 43 molecules that react on heating, and 18 of 27 that leave whole, which misses. Another 5 of its slowest cases hadn't ended. No rate was checked for a precursor of Mo, Ru or Hf, on a native oxide, or for any precursor on a layer.", "In r²SCAN+rVV10, 39 bound states moved by 0.02 eV on average (1% of the binding), and by 0.2 eV at most. The tops of 34 fastest reactions moved by 0.11 eV (11% of the barrier): four were lower by 0.1 to 0.5 eV, and three were higher, the worst by 0.8 and 1.2 eV. Once a slower reaction's top fell by 0.5 eV, which made it the fastest. Both searches share their potentials and their rules for sites, so they can miss the same path.", "Outside the rates, energies are electronic ones, extrapolated to no smearing, with no zero-point, thermal or entropy terms and no spin–orbit coupling. They hold for this slab and coverage, and the slab's size wasn't varied for this case.", "The face is one ideal slab, without steps, defects or impurities other than any that its description names, and it carries one such molecule in each cell.", "These are calculated steps on ideal slabs, and no forecast of whether or where a film grows, even where the methods agree. A rule that we built on such steps called 22 of 50 published cases of selective deposition rightly (44%), where always saying “no selectivity” gets 25."], "binding": {"value": {"quantity": "adsorption energy, which is negative where it binds. With its sign turned it's the barrier to desorption, if none lies in the way of adsorption", "eV": {"r²SCAN+rVV10": -1.71, "optB88-vdW": -1.37, "rev-vdW-DF2": -1.13, "RPBE": 0.78}, "agreement": "The slab's 3 methods with dispersion agree on the sign, and span 0.58 eV, or 34% of r²SCAN+rVV10's value. RPBE, without dispersion, has the opposite sign to r²SCAN+rVV10."}, "relaxed_poses_above_the_lowest_in_r²SCAN+rVV10_eV": "0.00, 0.00, 0.00, 0.00, 0.23 (it reacted), 0.26 (it reacted). These are the relaxations' own energies, before any search for a lower magnetic state.", "held_by": "2 bonds between its C and the face's Ti and 4 bonds between its O and the face's Ti", "shortest_distances_Å": {"its C to the face's Ti": 2.12, "its O to the face's Ti": 2.1}, "its_most_stretched_bond": "W–C, by 9%", "states": {"the surface alone": {"bonded_neighbours_Å": {"Ti88": "N75 2.00, N101 2.12, N97 2.12, N100 2.12, N96 2.12", "Ti91": "N78 2.00, N104 2.12, N103 2.12, N101 2.12, N100 2.12"}, "bader_charges_e": {"Ti88": 1.84, "Ti91": 1.84}, "work_function_eV": 2.79, "d_band_centres_from_the_fermi_level_eV": {"Ti88": 0.6, "Ti91": 0.6}, "dipole_e_Å": -0.14}, "the free molecule": {"bonded_neighbours_Å": {"W105": "C114 2.05, C112 2.05, C106 2.05, C116 2.05, C110 2.05, C108 2.05", "C112": "O113 1.14, W105 2.05", "O113": "C112 1.14"}, "bader_charges_e": {"W105": 1.63, "C112": 0.9, "O113": -1.17}, "homo_lumo_gap_eV": {"r²SCAN+rVV10": 3.86}}, "the bound molecule": {"bonded_neighbours_Å": {"Ti88": "N96 2.08, N97 2.08, N75 2.09, N101 2.19, N100 2.19, O113 2.10, C112 2.61", "Ti91": "C112 2.12, N101 2.15, N100 2.15, N103 2.17, N104 2.18, N78 2.22", "W105": "C116 1.97, C108 2.01, C114 2.01, C110 2.03, C106 2.08, C112 2.23", "C112": "O113 1.24, Ti91 2.12, Ti88 2.61, W105 2.23", "O113": "C112 1.24, Ti88 2.10"}, "bader_charges_e": {"Ti88": 1.93, "Ti91": 1.84, "W105": 1.63, "C112": 0.39, "O113": -1.25, "sum over the atoms from the gas": -1.32}, "work_function_eV": 3.86, "dipole_e_Å": -0.85}}, "vibrations": {"method": "r²SCAN+rVV10, harmonic, with imaginary wavenumbers written as negative", "moving_atoms": "C6O6W", "zero_point_energy_less_the_reactants_eV": -0.01, "wavenumbers_per_cm": [2098, 2040, 1893, 1831, 1820, 1442, 606, 587, 580, 544, 517, 515, 507, 500, 493, 463, 463, 431, 411, 406, 396, 388, 380, 372, 298, 211, 167, 138, 137, 125, 117, 103, 78, 71, 67, 66, 44, 43, 33]}, "positions_Å": "N75 4.98 7.45 10.25; N78 7.45 5.80 10.28; Ti79 9.14 8.30 12.30; Ti82 9.95 4.13 12.29; Ti88 4.93 7.49 12.34; Ti90 5.79 3.28 12.30; Ti91 7.41 5.83 12.50; N96 2.89 7.04 12.38; N97 4.55 9.54 12.38; N100 5.33 5.34 12.29; N101 7.07 7.94 12.29; N103 7.87 3.71 12.36; N104 9.55 6.22 12.36; W105 7.66 5.66 15.89; C106 6.21 6.63 17.03; O107 5.41 7.17 17.63; C108 6.50 4.11 15.35; O109 5.89 3.32 14.74; C110 8.48 5.11 17.66; O111 8.94 4.80 18.67; C112 6.41 6.50 14.25; O113 5.38 7.18 14.37; C114 8.64 7.33 15.35; O115 9.14 8.20 14.74; C116 9.12 4.69 15.00; O117 10.03 4.09 14.54"}, "reactions": [{"sort": "scission of its W–CO bond", "equation": "W(CO)₆ → W(CO)₅* + CO*", "reacting_bonds": {"where_the_path's_search_began": "with only the ligand brought to a Ti atom bonded to five N", "bonds_to_break": ["W105–C110"], "pairs_that_the_search_drew_together": ["C110–Ti89"]}, "outcome": "One saddle was found on the path. DFT relaxed another start to a lower form of the product than the path's end, and that gives the reaction energy. No way to it was joined.", "values": [{"quantity": "barrier, from the bound molecule to the highest saddle", "eV": {"r²SCAN+rVV10": 0.56, "optB88-vdW": 0.51, "rev-vdW-DF2": 0.53, "RPBE": 0.47}, "agreement": "The slab's 3 methods with dispersion span 0.05 eV, or 9% of r²SCAN+rVV10's value."}, {"quantity": "energy of the highest saddle, from the reactants apart", "eV": {"r²SCAN+rVV10": -1.14, "optB88-vdW": -0.86, "rev-vdW-DF2": -0.61, "RPBE": 1.25}, "agreement": "The slab's 3 methods with dispersion agree on the sign, and span 0.53 eV, or 46% of r²SCAN+rVV10's value. RPBE, without dispersion, has the opposite sign to r²SCAN+rVV10."}, {"quantity": "reaction energy with all the products on the surface, from the reactants apart", "eV": {"r²SCAN+rVV10": -2.57, "optB88-vdW": -2.18, "rev-vdW-DF2": -1.87, "RPBE": 0.27}, "agreement": "The slab's 3 methods with dispersion agree on the sign, and span 0.70 eV, or 27% of r²SCAN+rVV10's value. RPBE, without dispersion, has the opposite sign to r²SCAN+rVV10."}], "states": [{"state": "the path's start", "is": "a minimum", "energy_eV": -1.7, "lengths_Å": {"W105–C110": 2.23, "C110–Ti89": 2.61}, "bonded_neighbours_Å": {"Ti89": "N101 2.08, N97 2.08, N76 2.09, N102 2.19, N98 2.19, O111 2.10, C110 2.61", "W105": "C108 1.97, C106 2.01, C116 2.01, C112 2.03, C114 2.08, C110 2.23", "C110": "O111 1.24, Ti81 2.12, Ti89 2.61, W105 2.23"}, "bader_charges_e": {"Ti89": 1.93, "W105": 1.63, "C110": 0.39, "sum over the atoms from the gas": -1.32}, "work_function_eV": 3.86, "dipole_e_Å": -0.85, "other_bonds_since_the_reactants": "Ti80–O117, Ti81–C110, Ti82–O109, Ti89–O111 and Ti90–O107 formed"}, {"state": "the saddle", "is": "a saddle", "energy_eV": -1.14, "lengths_Å": {"W105–C110": 2.5, "C110–Ti89": 2.19}, "imaginary_wavenumber_per_cm": 169, "bonded_neighbours_Å": {"Ti89": "N101 2.11, N97 2.11, N98 2.15, N102 2.15, N76 2.16, C110 2.19", "W105": "C108 1.98, C112 1.99, C116 1.99, C106 2.00, C114 2.07, C110 2.50, Ti81 3.41", "C110": "O111 1.19, Ti89 2.19, W105 2.50"}, "bader_charges_e": {"Ti89": 1.88, "W105": 1.57, "C110": 0.6, "sum over the atoms from the gas": -1.29}, "work_function_eV": 4.14, "dipole_e_Å": -1.03, "other_bonds_since_the_reactants": "Ti80–O117, Ti81–W105, Ti82–O109 and Ti90–O107 formed"}, {"state": "the path's end", "is": "a minimum", "energy_eV": -1.76, "lengths_Å": {"W105–C110": 3.94, "C110–Ti89": 2.18}, "bonded_neighbours_Å": {"Ti89": "N76 2.12, N98 2.12, N102 2.13, N101 2.13, N97 2.14, C110 2.18", "W105": "C108 1.96, C116 1.96, C106 1.96, C112 2.01, C114 2.07, Ti81 3.31", "C110": "O111 1.14, Ti89 2.18"}, "bader_charges_e": {"Ti89": 1.86, "W105": 1.46, "C110": 0.98, "sum over the atoms from the gas": -1.52}, "work_function_eV": 4.77, "dipole_e_Å": -1.44, "other_bonds_since_the_reactants": "Ti80–O117, Ti81–W105, Ti82–O109 and Ti90–O107 formed"}, {"state": "the products together on the surface", "bonded_neighbours_Å": {"Ti89": "N76 2.11, N101 2.12, N98 2.13, N97 2.14, N102 2.14, C110 2.18", "W105": "C114 1.98, C116 1.98, C106 1.98, C108 1.98, C112 2.03, Ti90 3.21", "C110": "O111 1.13, Ti89 2.18"}, "bader_charges_e": {"Ti89": 1.84, "W105": 1.45, "C110": 1.0}, "work_function_eV": 4.57, "dipole_e_Å": -1.32}], "vibrations_at_its_top": {"method": "r²SCAN+rVV10, harmonic, with imaginary wavenumbers written as negative", "moving_atoms": "C6O6TiW", "zero_point_energy_less_the_reactants_eV": -0.05, "wavenumbers_per_cm": [2092, 2038, 1847, 1787, 1782, 1683, 599, 589, 574, 544, 519, 518, 495, 487, 470, 460, 452, 423, 416, 403, 394, 380, 326, 261, 241, 226, 223, 199, 177, 170, 141, 122, 108, 85, 71, 70, 59, 52, 43, 42, 27, -170]}, "positions_Å": {"the saddle": "N76 6.63 9.95 10.26; Ti80 10.78 10.75 12.31; Ti81 8.29 12.44 12.31; Ti82 9.95 14.92 12.30; Ti89 6.61 9.92 12.42; Ti90 5.78 14.09 12.31; N97 4.54 9.53 12.36; N98 6.20 12.03 12.33; N101 7.05 7.86 12.37; N102 8.72 10.35 12.32; W105 8.16 12.23 15.71; C106 6.56 13.29 15.17; O107 5.75 13.96 14.64; C108 9.14 13.71 14.83; O109 9.78 14.66 14.53; C110 6.92 10.41 14.53; O111 6.26 9.55 15.03; C112 8.81 13.21 17.32; O113 9.19 13.80 18.23; C114 7.36 10.96 17.14; O115 6.92 10.27 17.93; C116 9.76 11.17 15.15; O117 10.69 10.68 14.62", "the products together on the surface": "N76 6.63 9.95 10.22; Ti81 8.31 12.42 12.33; Ti85 4.12 11.59 12.33; Ti87 3.30 15.75 12.32; Ti89 6.63 9.93 12.33; Ti90 5.80 14.08 12.40; Ti91 7.47 5.82 12.32; N97 4.53 9.51 12.36; N98 6.21 12.02 12.34; N101 7.05 7.85 12.35; N102 8.73 10.35 12.36; W105 5.80 14.10 15.61; C106 4.21 15.15 15.07; O107 3.33 15.74 14.53; C108 6.85 15.68 15.07; O109 7.44 16.56 14.53; C110 6.65 9.82 14.51; O111 6.67 9.71 15.64; C112 5.79 14.10 17.63; O113 5.79 14.09 18.78; C114 4.73 12.53 15.07; O115 4.13 11.65 14.54; C116 7.39 13.06 15.07; O117 8.28 12.48 14.54"}}], "other_sorts_that_were_searched": [{"sort": "a reaction in which its C bonds to the face's N", "equation": "W(CO)₆ → WC₆O₆*, with new covalent bonds", "outcome": "A proposed pose had this reaction, but DFT found no way to it from the gas."}], "rates": {"about": "Rates are by transition-state theory, from each named method's energies on r²SCAN+rVV10's structures, with a value for each temperature. The spread is the range of the methods' logarithms. rev-vdW-DF2 and optB88-vdW are close kin, so their agreement shows little. Gases are ideal, with their translation, rigid rotation, symmetry number and spin. Calculated vibrations are r²SCAN+rVV10's harmonic ones, of the whole molecule and of the surface's light atoms that it engages. A small imaginary one counts as real, and any under 50 cm⁻¹ is raised to that. Every site is taken to cover 0.2 nm², to match the calculated one, to ignore its neighbours and to trap each molecule that strikes it while it's empty. Desorption follows from that by detailed balance. “At once” marks a constant over kT/h, about 10¹³ s⁻¹, where this theory fails and no spread is given. A reaction's rate is how fast an unreacted site is converted for good, if that were its only reaction. A product can fall back until its by-product leaves, or until a further step uses it up, which is assumed to take a second. Only the time that a site spends unreacted is counted, so a rate can exceed that step's. The rate includes the wait for a molecule, so it can't exceed the collisions, and methods that all reach that limit may still differ on the barrier. Tunnelling, other conformers and a weakly bound molecule's free gliding are left out, so the spread isn't the whole error. These are single steps on an ideal face, and not rates of growth.", "celsius": [150, 250, 350, 450], "gas_pressure_Pa": 10, "log10_collisions_with_a_site_per_second": [4.1, 4.1, 4.1, 4.0], "the_whole_molecule": {"vibrations": "calculated", "entropy_of_adsorption_J_per_mol_K_at_250_C_and_1_bar": -221, "desorption": {"log10_prefactor_per_second_at_250_C": 19.4, "arrhenius_activation_energy_eV_at_250_C": {"r²SCAN+rVV10": 1.66, "rev-vdW-DF2": 1.09, "optB88-vdW": 1.32}, "log10_rate_constant_per_second": {"r²SCAN+rVV10": [-0.4, 3.4, 6.0, 7.8], "rev-vdW-DF2": [6.4, 8.9, 10.6, 11.8], "optB88-vdW": [3.6, 6.7, 8.7, 10.1], "spread": [6.8, 5.5, 4.6, 4.0]}}, "log10_share_of_sites_taken_if_it_did_not_react": {"r²SCAN+rVV10": [0.0, -0.1, -1.9, -3.8], "rev-vdW-DF2": [-2.3, -4.8, -6.5, -7.7], "optB88-vdW": [-0.1, -2.6, -4.6, -6.1], "spread": [2.3, 4.7, 4.6, 3.9]}}, "reactions": [{"equation": "W(CO)₆ → W(CO)₅* + CO*", "note": "By r²SCAN+rVV10 at 450 °C its product mostly falls back, so its rate rests on the assumed further step, and would be higher if that is quicker, as when its parts move apart on the metal or one of them desorbs.", "vibrations": "calculated", "over_its_transition_state_from_the_bound_molecule": {"log10_prefactor_per_second_at_250_C": 13.7, "arrhenius_activation_energy_eV_at_250_C": {"r²SCAN+rVV10": 0.56, "rev-vdW-DF2": 0.52, "optB88-vdW": 0.51}, "log10_rate_constant_per_second": {"r²SCAN+rVV10": [7.0, 8.3, 9.1, 9.8], "rev-vdW-DF2": [7.4, 8.6, 9.4, 10.0], "optB88-vdW": [7.6, 8.8, 9.5, 10.1], "spread": [0.6, 0.5, 0.4, 0.3]}}, "log10_reverse_rate_constant_per_second": {"r²SCAN+rVV10": [-3.2, 0.0, 2.2, 3.8], "rev-vdW-DF2": [-1.2, 1.6, 3.6, 5.0], "optB88-vdW": [-1.9, 1.1, 3.1, 4.6], "spread": [2.0, 1.6, 1.4, 1.2]}}]}, "run_times": ["placing of the adsorbate's starts, by geometry alone: 4 s on 4 vCPUs (AMD EPYC).", "relaxations with a learned potential, and not DFT, 2 runs (117 atoms): 4 to 37 s each on one shared H100.", "anneals by molecular dynamics, and relaxations with a learned potential, and not DFT, 3 runs (117 atoms): 16 to 98 s each on one shared H100.", "search for poses with the learned potential PET-MAD-S 1.6.0 and D3 (117 atoms): 1,439 s on 16 vCPUs (AMD EPYC).", "r²SCAN+rVV10 relaxation, with the learned potential PET-MAD choosing the steps, 9 runs (104 to 117 atoms): 157 to 2,410 s each on 16 vCPUs (AMD EPYC, Intel Xeon).", "r²SCAN+rVV10 single point, with a search for lower electronic states, 7 runs (104 to 117 atoms): 621 to 1,709 s each on 16 vCPUs (AMD EPYC, Intel Xeon).", "r²SCAN+rVV10 relaxation of a molecule in the DFT code, with the learned potential PET-MAD choosing the steps (13 atoms): 50 s on 8 vCPUs (AMD EPYC).", "r²SCAN+rVV10 single point of a molecule in the DFT code, with a search for lower electronic states (13 atoms): 44 s on 8 vCPUs (AMD EPYC).", "search for the step's paths with the learned potential PET-MAD and D3(BJ) (117 atoms): 3,228 s on 16 vCPUs (AMD EPYC).", "r²SCAN+rVV10 search for saddles and their ends in the DFT code, with the learned potential PET-MAD choosing the steps, 2 runs (117 atoms): 4,107 to 10,879 s each on 32 vCPUs (AMD EPYC).", "rev-vdW-DF2 single point of a molecule in the DFT code, with a search for lower electronic states (13 atoms): 24 s on 8 vCPUs (AMD EPYC).", "optB88-vdW single point of a molecule in the DFT code, with a search for lower electronic states (13 atoms): 25 s on 8 vCPUs (AMD EPYC).", "RPBE single point of a molecule in the DFT code, with a search for lower electronic states (13 atoms): 50 s on 8 vCPUs (Intel Xeon).", "rev-vdW-DF2 single point, with a search for lower electronic states, 4 runs (104 to 117 atoms): 332 to 543 s each on 16 vCPUs (AMD EPYC, Intel Xeon).", "optB88-vdW single point, with a search for lower electronic states, 4 runs (104 to 117 atoms): 354 to 620 s each on 16 vCPUs (AMD EPYC).", "RPBE single point, with a search for lower electronic states, 4 runs (104 to 117 atoms): 362 to 1,271 s each on 16 vCPUs (AMD EPYC, Intel Xeon).", "rev-vdW-DF2 single points on 3 structures in the DFT code, with a search for lower electronic states (117 atoms): 1,390 s on 16 vCPUs (AMD EPYC).", "optB88-vdW single points on 3 structures in the DFT code, with a search for lower electronic states (117 atoms): 1,259 s on 16 vCPUs (AMD EPYC).", "RPBE single points on 3 structures in the DFT code, with a search for lower electronic states (117 atoms): 3,835 s on 16 vCPUs (Intel Xeon).", "r²SCAN+rVV10 force constants by finite differences in the DFT code, 5 runs (104 to 117 atoms): 908 to 13,121 s each on 16 vCPUs (Intel Xeon).", "r²SCAN+rVV10 force constants by finite differences in the DFT code (13 atoms): 1,566 s on 8 vCPUs (Intel Xeon)."]}